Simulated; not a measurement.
{"formula": "TiAg", "space_group": "P4/nmm", "property": "the formation energy and the cohesive energy", "method": {"name": "the RPA on formation and cohesion, starting from the crystal as relaxed in r²SCAN", "program": "VASP 6.6.1", "as_run": ["VASP calculated the energy by the RPA, with exact exchange, on r²SCAN's orbitals, for the structure that r²SCAN relaxed, and moved no atom."], "by_quantity": ["formation energy: RPA; from hcp Ti", "cohesive energy: RPA"], "in_general": "Exact exchange plus correlation in the random-phase approximation (RPA), on r²SCAN's orbitals, for the relaxed crystal, its elements and most free atoms, without vibrations. It takes metals and magnets. In our tests it missed 41 measured formation enthalpies by 0.05 eV per atom on average, and r²SCAN by 0.07. Twelve light insulators' cohesive energies were 0.1 to 0.4 eV per atom below the measurements in Goldzak et al. (2022). VASP gives the exchange and correlation energies. In a second check, our DFT code repeats them for the crystal and most elements, but no free atom. Our own scripts combine and extrapolate runs with several cutoffs, k-meshes, boxes and frozen cores.", "caveats": ["The error is judged from the changes with the k-mesh and from tests against a second program. The cohesive energy's error also has an allowance for the free atoms, which is largest, and partly a guess, for an open d shell. Both errors leave out the RPA's own error.", "The RPA's orbitals, r²SCAN's and not PBEsol's, were chosen here partly because they matched measured energies and volumes slightly better, in tests that may have included this crystal."]}, "notes": ["VASP calculated the energy by the RPA, with exact exchange, on r²SCAN's orbitals, for the structure that r²SCAN relaxed, and moved no atom.", "The error is judged from the changes with the k-mesh and from tests against a second program. The cohesive energy's error also has an allowance for the free atoms, which is largest, and partly a guess, for an open d shell. Both errors leave out the RPA's own error. Between two forms of one formula the elements cancel, which usually leaves an error of 0.01 to 0.025 eV per atom. The calculations went as far as 98 k-points for TiAg, with reduced cutoffs on the finest mesh."], "values": {"formation_energy_by_the_RPA_in_eV_per_atom": "-0.05 (from hcp Ti)", "cohesive_energy_by_the_RPA_in_eV_per_atom": 3.72}, "structure": {"origin_choice": 2, "cell": {"a": 2.898, "c": 8.16}, "sites": [["Ti", "2c", 0.25, 0.25, 0.1158], ["Ag", "2c", 0.25, 0.25, 0.6273]], "relaxed_in": "r²SCAN", "starting_structure": "a calculated one from the Materials Project"}, "notes_on_the_results": {"notes": ["Formation energy by the RPA: −0.05 ± 0.03 eV per atom, from hcp Ti (space group P6_3/mmc) and fcc Ag (space group Fm-3m), whose energies were found beforehand. Solid Ti and Ag are as r²SCAN+rVV10 relaxed them.", "r²SCAN itself gives a formation energy of −0.055 eV per atom, from ω-Ti (space group P6/mmm, lower in r²SCAN than its usual form). From the RPA's forms of the elements it would give about −0.06.", "Cohesive energy by the RPA: 3.72 ± 0.31 eV per atom, from free atoms, without zero-point motion. For comparison, it gives 4.6 ± 0.6 for hcp Ti and 2.74 for fcc Ag, in eV per atom.", "r²SCAN itself gives a cohesive energy of 3.83 eV per atom. On the same structure as the RPA, exact exchange alone gives −1.1 eV per atom, so that without correlation the crystal wouldn't be bound."], "on_the_method": {"uncertainty_of_the_calculation": {"formation energy": "0.03 eV per atom", "cohesive energy": "0.31 eV per atom"}}}, "run_times": {"this_calculation": ["Choice of k-meshes: 1 s on 4 vCPUs (AMD EPYC).", "VASP, r²SCAN ground state (4 atoms, 6,912 k-points): 6.3 min on 16 vCPUs (AMD EPYC).", "VASP, RPA@r²SCAN total energy with its ground state (4 atoms, 16 k-points, 460 eV cutoff, all bands, 307 eV response cutoff): 5.8 min on 32 vCPUs (AMD EPYC).", "VASP, RPA@r²SCAN total energy at reduced cutoffs with its ground state, 2 runs (4 atoms, 380 eV cutoff, bands to 210 eV, 143 eV response cutoff): 98 s (16 k-points) and 4.9 min (48 k-points) on 16 vCPUs (AMD EPYC).", "VASP, RPA@r²SCAN total energy at reduced cutoffs with its ground state (4 atoms, 98 k-points, 380 eV cutoff, bands to 210 eV, 143 eV response cutoff): 11 min on 32 vCPUs (AMD EPYC).", "Together these used 12 vCPU-hours."]}}